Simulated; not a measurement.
{"material": "amorphous Zn₅₈Sn₂₅In₁₀Ge₇ oxide", "family": "amorphous oxide semiconductors", "design": {"base": "Zn", "second": "Sn", "second_percent": 25, "third": "Ge", "third_percent": 7, "fourth": "In", "fourth_percent": 10}, "nominal_atomic_percent": {"Ge": 2.95, "In": 4.22, "O": 57.81, "Sn": 10.55, "Zn": 24.47}, "method": "One cell of this glass, which learned potentials quenched from the melt and DFT then relaxed. One cell's values scatter about the glass's. Springs kept the hot anions from pairing. So fast a quench leaves more disorder than a real glass has, and the composition may really crystallise or unmix. VASP then calculated the cells in r²SCAN+rVV10 at one k-point, without spin. A cell counts as relaxed if no force is over 0.15 eV/Å. A learned potential proposes how the ions follow a strain or a field, and directions in which it slides are pinned. That can leave one cell's modulus a fifth too high. The moduli are Voigt's averages, an upper bound. Neighbours are counted within 1.32 times the cation's usual distance to its three nearest anions, and their means are over the cations. The mean bond length averages each kind of bond's median. The formation energy is from the elements' crystals and molecules, whose runs had their own cutoff and k-meshes, with no correction. The electrons' responses are plain r²SCAN's. The spectrum is of independent electrons on a finer mesh, with the empty bands raised by HSE06's shift. Tauc's line is fitted where α is 30,000 to 200,000 per cm, and no gap is given where it ends well below the cells' lowest transitions. The index is at 633 nm, from ε∞ in a finite field, with that spectrum's dispersion.", "check_against_measurements": {"summary": "Against measurements on dense films and bulk glasses of oxides and oxynitrides, this method's mean error, and its root-mean-square error in a change, were: density 1% low and 5% (45 cases); Young's modulus 18% low and 21% (29 cases); index 1% high and 3% (34 cases); dielectric constant κ 3% low and 37% (76 cases); Tauc gap 13% low and 23% (31 cases, and 1 with no value). Over amorphous materials of all sorts, they were 1% high and 2% for 50 bond lengths, and 1% high and 13% for 53 coordination numbers. No formation energy or thermal conductivity was compared.", "properties": {"density": {"bar": "met", "least_change_taken_as_resolved": "12%"}, "Young's modulus": {"bar": "missed, with an error in a change of 21% (23% among films), against a bar of 11% and 64% for predicting no change", "least_change_taken_as_resolved": "26%"}, "refractive index": {"bar": "missed, with an error in a change of 4.1% among films, against a bar of 3.5% and 19% for predicting no change", "least_change_taken_as_resolved": "7%"}, "dielectric constant κ": {"bar": "missed, with an error in a change of 37% (45% among films), against a bar of 15% and 90% for predicting no change", "least_change_taken_as_resolved": "57%"}, "mean bond length": {"bar": "missed, with an error in a change of 2.7% among films, against a bar of 2% and 22% for predicting no change", "least_change_taken_as_resolved": "4%"}, "mean coordination number": {"bar": "missed, with an error in a change of 13% (15% among films), against a bar of 10% and 69% for predicting no change", "least_change_taken_as_resolved": "17%"}}}, "atoms_in_the_cell": {"Ge": 3, "In": 4, "O": 58, "Sn": 11, "Zn": 24}, "density_g_per_cm3": 6.177, "youngs_modulus_gpa": 97.316, "mean_coordination": 4.952, "mean_bond_length_angstrom": 2.035, "formation_energy_ev_per_atom": -1.666, "bulk_modulus_gpa": 103.618, "shear_modulus_gpa": 36.218, "failures": [], "structure_from_the_learned_potential": {"cubic_cell_side_angstrom": 10.66, "positions_angstrom": {"Ge": [[4.196, 6.609, 5.699], [7.298, 7.799, 5.368], [0.834, 5.768, 2.312]], "In": [[9.523, 10.601, 10.381], [6.5, 10.105, 0.466], [1.96, 0.499, 5.4], [0.922, 2.575, 1.716]], "O": [[8.252, 1.976, 5.138], [1.892, 4.368, 2.591], [0.897, 4.543, 5.317], [7.074, 6.257, 1.256], [6.264, 1.015, 7.261], [1.845, 9.158, 1.53], [9.259, 6.586, 9.091], [7.793, 3.338, 2.013], [10.014, 3.54, 7.458], [0.07, 9.095, 9.312], [4.867, 8.723, 0.19], [3.653, 5.246, 4.774], [5.941, 6.653, 5.596], [0.064, 1.363, 5.991], [8.269, 7.264, 3.962], [8.915, 4.915, 4.765], [2.646, 3.005, 6.582], [0.83, 1.117, 9.104], [3.592, 6.35, 7.334], [1.024, 6.955, 3.579], [1.173, 5.527, 8.613], [7.955, 0.897, 0.98], [2.432, 10.099, 7.098], [1.456, 6.474, 0.815], [9.825, 5.545, 1.942], [2.717, 1.698, 1.107], [4.25, 0.664, 5.482], [9.211, 10.396, 3.552], [4.04, 6.043, 10.317], [7.808, 9.297, 9.701], [2.665, 8.342, 9.032], [1.879, 1.807, 3.787], [5.008, 0.76, 0.906], [4.007, 7.016, 2.688], [6.807, 9.44, 5.218], [3.721, 0.927, 8.998], [8.474, 1.319, 8.971], [6.001, 3.011, 9.808], [10.499, 0.857, 1.35], [6.699, 9.002, 2.233], [4.798, 3.945, 1.243], [4.267, 2.912, 3.731], [3.345, 8.073, 5.294], [9.5, 8.571, 1.02], [6.342, 6.64, 9.35], [0.413, 7.437, 6.548], [3.938, 9.955, 2.995], [0.632, 3.947, 0.027], [9.086, 9.868, 7.102], [6.291, 4.823, 3.614], [5.381, 9.033, 7.888], [1.285, 9.616, 4.197], [6.934, 4.2, 7.132], [8.177, 7.233, 6.787], [6.482, 1.208, 3.404], [3.13, 3.534, 9.403], [8.266, 4.23, 9.751], [10.093, 2.732, 3.326]], "Sn": [[8.493, 1.541, 2.886], [4.262, 2.325, 10.566], [4.558, 7.635, 9.148], [10.068, 4.636, 9.169], [2.57, 3.531, 4.592], [8.072, 5.29, 2.79], [9.73, 8.121, 7.828], [2.638, 8.366, 3.358], [4.437, 0.025, 7.343], [2.311, 5.132, 10.231], [9.921, 3.207, 5.36]], "Zn": [[0.648, 8.166, 0.312], [5.541, 7.509, 1.672], [2.178, 8.076, 7.081], [10.439, 6.311, 5.086], [7.764, 2.656, 0.077], [3.513, 10.019, 0.944], [7.433, 5.771, 8.064], [7.402, 10.275, 8.035], [2.076, 4.816, 7.092], [7.055, 2.626, 8.177], [3.637, 1.258, 2.876], [6.787, 4.61, 5.389], [2.215, 2.183, 8.311], [10.068, 1.532, 7.878], [5.754, 9.973, 3.651], [4.326, 5.099, 2.796], [1.833, 10.136, 9.024], [8.118, 7.396, 10.588], [9.196, 0.106, 5.439], [0.414, 10.229, 2.614], [5.88, 5.02, 10.527], [5.897, 2.991, 2.636], [6.231, 1.412, 5.335], [8.573, 8.726, 2.686]]}}, "structure_relaxed_by_dft": {"cubic_cell_side_angstrom": 10.64, "positions_angstrom": {"Ge": [[4.2, 6.597, 5.695], [7.302, 7.784, 5.36], [0.842, 5.759, 2.314]], "In": [[9.517, 10.583, 10.351], [6.493, 10.081, 0.473], [1.934, 0.5, 5.386], [0.923, 2.568, 1.716]], "O": [[8.21, 1.995, 5.142], [1.91, 4.361, 2.591], [0.896, 4.534, 5.298], [7.062, 6.239, 1.25], [6.227, 1.008, 7.233], [1.848, 9.142, 1.528], [9.267, 6.584, 9.095], [7.788, 3.33, 1.989], [9.99, 3.55, 7.448], [0.084, 9.087, 9.29], [4.866, 8.711, 0.185], [3.648, 5.234, 4.773], [5.948, 6.633, 5.573], [0.049, 1.365, 5.981], [8.29, 7.252, 3.961], [8.878, 4.909, 4.759], [2.643, 2.994, 6.572], [0.799, 1.124, 9.101], [3.607, 6.34, 7.339], [1.032, 6.946, 3.584], [1.184, 5.529, 8.605], [7.945, 0.882, 0.973], [2.408, 10.082, 7.085], [1.468, 6.463, 0.817], [9.81, 5.548, 1.937], [2.709, 1.684, 1.099], [4.227, 0.647, 5.451], [9.191, 10.383, 3.553], [4.054, 6.024, 10.305], [7.802, 9.27, 9.678], [2.667, 8.326, 9.029], [1.869, 1.805, 3.767], [5.015, 0.77, 0.911], [3.994, 7.007, 2.692], [6.813, 9.432, 5.224], [3.693, 0.903, 8.99], [8.436, 1.326, 8.962], [5.991, 3.005, 9.789], [10.465, 0.866, 1.35], [6.693, 8.974, 2.237], [4.765, 3.925, 1.242], [4.286, 2.874, 3.766], [3.347, 8.066, 5.294], [9.503, 8.58, 1.017], [6.349, 6.636, 9.324], [0.415, 7.427, 6.536], [3.939, 9.929, 2.989], [0.633, 3.94, 0.036], [9.056, 9.855, 7.103], [6.271, 4.804, 3.59], [5.378, 9.016, 7.866], [1.271, 9.593, 4.195], [6.894, 4.185, 7.116], [8.178, 7.208, 6.781], [6.479, 1.199, 3.387], [3.121, 3.521, 9.375], [8.25, 4.25, 9.747], [10.068, 2.741, 3.321]], "Sn": [[8.483, 1.539, 2.867], [4.251, 2.315, 10.538], [4.557, 7.611, 9.131], [10.057, 4.638, 9.16], [2.575, 3.519, 4.584], [8.057, 5.266, 2.777], [9.715, 8.112, 7.823], [2.636, 8.359, 3.357], [4.411, 0.018, 7.317], [2.322, 5.119, 10.216], [9.893, 3.21, 5.352]], "Zn": [[0.665, 8.148, 0.297], [5.531, 7.485, 1.672], [2.176, 8.053, 7.08], [10.394, 6.324, 5.067], [7.769, 2.627, 0.04], [3.509, 10.008, 0.932], [7.428, 5.737, 8.052], [7.34, 10.216, 8.006], [2.057, 4.817, 7.065], [7.01, 2.602, 8.139], [3.634, 1.246, 2.87], [6.776, 4.594, 5.368], [2.183, 2.183, 8.293], [10.02, 1.525, 7.854], [5.75, 9.959, 3.655], [4.319, 5.093, 2.788], [1.84, 10.131, 9.013], [8.1, 7.383, 10.568], [9.13, 0.108, 5.436], [0.408, 10.2, 2.6], [5.889, 5.0, 10.503], [5.882, 2.965, 2.6], [6.16, 1.465, 5.304], [8.573, 8.707, 2.679]]}}, "run_times": ["melt and quench on the learned potential PET-MAD-S 1.6 (with VASP's single points, to correct its pressure), 6 runs (97 to 102 atoms): 3,416 to 5,044 s each on 16 vCPUs (AMD EPYC, Intel Xeon).", "r²SCAN+rVV10 relaxation in VASP, 6 runs (97 to 102 atoms): 811 to 1,613 s each on 16 vCPUs (AMD EPYC, Intel Xeon).", "r²SCAN response to a field in VASP, 4 runs (97 to 102 atoms): 1,650 to 3,683 s each on 16 vCPUs (AMD EPYC, Intel Xeon).", "r²SCAN+rVV10 force constants in VASP, 4 runs (97 to 102 atoms): 1,892 to 2,963 s each on 16 vCPUs (AMD EPYC, Intel Xeon).", "r²SCAN+rVV10 elastic constants in VASP, 6 runs (97 to 102 atoms): 2,598 to 3,419 s each on 16 vCPUs (AMD EPYC, Intel Xeon).", "HSE06 levels in VASP, 4 runs (97 to 102 atoms): 351 to 401 s each on 16 vCPUs (AMD EPYC).", "r²SCAN optical spectrum in VASP, 4 runs (97 to 102 atoms): 1,501 to 2,147 s each on 16 vCPUs (AMD EPYC, Intel Xeon)."]}